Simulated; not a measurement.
{"series": "On GaN(0001), with three F for every four top Ga atoms, one Ga atom takes one OCH₃ after another", "what_changes": "their number", "about": "These values are gathered from the members' own records, and the series may have further members that aren't given here. A pair of members is compared in the methods that have both. The methods disagree on it if two put it in opposite orders, each by more than any stated margin, and it's otherwise too close to tell if one is within that margin. Signs are counted likewise. A percentage is null where the mean size is within the margin. Agreement between methods doesn't show that they're right.", "quantities": [{"quantity": "the energy to take up the last ligand from its acid, in eV", "methods_and_checks": ["A model of a step in thermal atomic layer etching. Materials and reagents are varied systematically, so this pair needn't be a known or workable etch. Each value is the energy of its equation's right side less the left, so a large positive one is a very unfavourable step. What isn't in square brackets is a gas. Each gas is the one written molecule, though some would condense or form dimers, as those of Al and Ga do strongly. Plane-wave PAW DFT, with no zero-point terms. Learned potentials proposed the structures, r²SCAN+rVV10 converged them, and any other method is a single point on those. RPBE has no dispersion term, so can put a state that dispersion binds, as it does a large adsorbed molecule, far too high. This sort missed our check against the temperatures at which chlorosilanes and TiCl₄ begin to etch fluoride powders, which tests only an order. Over 17 cases, the energy of an atom's whole removal from one flat face in r²SCAN+rVV10 put 28 of 38 like pairs (74%) in the measured order, where the mark was 75% and chance gives 50%. Those cases rest on seven slabs, and no other ligand or sort of surface was tested. With two or more ligands on the atom, one search alone can miss a far lower form. "], "members": [{"member": "1", "note": "[surface] + CH₃OH → [Ga with 1 OCH₃] + HF. With 1 OCH₃, 1 of the surface's own F has gone to a new site, and that state's energy includes this, on which the methods can differ much. Its own record lists a doubt.", "r²SCAN+rVV10": -0.24, "HSE06-D3(BJ)": -0.39, "rev-vdW-DF2": -0.34, "RPBE": -0.14, "ωB97M-V": -0.27}, {"member": "2", "note": "[Ga with 1 OCH₃] + CH₃OH → [Ga with 2 OCH₃] + HF. With 1 OCH₃, 1 of the surface's own F has gone to a new site, and that state's energy includes this, on which the methods can differ much. With 2 OCH₃, 1 of the surface's own F has gone to a new site, and that state's energy includes this, on which the methods can differ much. Its own record lists a doubt.", "r²SCAN+rVV10": -0.16, "HSE06-D3(BJ)": -0.23, "rev-vdW-DF2": -0.21, "RPBE": 0.13, "ωB97M-V": -0.19}, {"member": "3", "note": "[Ga with 2 OCH₃] + CH₃OH → [Ga with 3 OCH₃] + HF. With 2 OCH₃, 1 of the surface's own F has gone to a new site, and that state's energy includes this, on which the methods can differ much. With 3 OCH₃, 1 of the surface's own F has gone to a new site, and that state's energy includes this, on which the methods can differ much. By a learned potential, the surface with 3 OCH₃ on its Ga atom and 3 F fewer is metastable by about 0.7 eV. Its own record lists a doubt.", "r²SCAN+rVV10": 0.0, "HSE06-D3(BJ)": -0.1, "rev-vdW-DF2": -0.1, "RPBE": 0.21, "ωB97M-V": -0.03}], "agreement": {"margin": 0.03, "all methods but RPBE": {"on_each_member's_sign": {"agree": 2, "disagree": 0, "too_close_to_tell": 1}, "on_each_pair's_order": {"agree": 3, "disagree": 0}}, "all methods": {"on_each_member's_sign": {"agree": 1, "disagree": 2}, "on_each_pair's_order": {"agree": 3, "disagree": 0}}, "HSE06-D3(BJ) against r²SCAN+rVV10": {"on_each_member's_sign": {"agree": 2, "disagree": 0, "too_close_to_tell": 1}, "on_each_pair's_order": {"agree": 3, "disagree": 0}, "mean_difference": -0.107, "mean_absolute_difference_as_percent_of_the_mean_size": 80.0, "mean_absolute_difference_in_changes_between_members_as_percent_of_their_mean_size": 33.3}, "rev-vdW-DF2 against r²SCAN+rVV10": {"on_each_member's_sign": {"agree": 2, "disagree": 0, "too_close_to_tell": 1}, "on_each_pair's_order": {"agree": 3, "disagree": 0}, "mean_difference": -0.0833, "mean_absolute_difference_as_percent_of_the_mean_size": 62.5, "mean_absolute_difference_in_changes_between_members_as_percent_of_their_mean_size": 20.8}, "ωB97M-V against r²SCAN+rVV10": {"on_each_member's_sign": {"agree": 2, "disagree": 0, "too_close_to_tell": 1}, "on_each_pair's_order": {"agree": 3, "disagree": 0}, "mean_difference": -0.03, "mean_absolute_difference_as_percent_of_the_mean_size": 22.5, "mean_absolute_difference_in_changes_between_members_as_percent_of_their_mean_size": 0.0}, "RPBE against r²SCAN+rVV10": {"on_each_member's_sign": {"agree": 1, "disagree": 1, "too_close_to_tell": 1}, "on_each_pair's_order": {"agree": 3, "disagree": 0}, "mean_difference": 0.2, "mean_absolute_difference_as_percent_of_the_mean_size": 150.0, "mean_absolute_difference_in_changes_between_members_as_percent_of_their_mean_size": 79.2}}}, {"quantity": "the energy to take up the last ligand from another reagent, in eV", "methods_and_checks": ["A model of a step in thermal atomic layer etching. Materials and reagents are varied systematically, so this pair needn't be a known or workable etch. Each value is the energy of its equation's right side less the left, so a large positive one is a very unfavourable step. What isn't in square brackets is a gas. Each gas is the one written molecule, though some would condense or form dimers, as those of Al and Ga do strongly. Plane-wave PAW DFT, with no zero-point terms. Learned potentials proposed the structures, r²SCAN+rVV10 converged them, and any other method is a single point on those. RPBE has no dispersion term, so can put a state that dispersion binds, as it does a large adsorbed molecule, far too high. This sort missed our check against the temperatures at which chlorosilanes and TiCl₄ begin to etch fluoride powders, which tests only an order. Over 17 cases, the energy of an atom's whole removal from one flat face in r²SCAN+rVV10 put 28 of 38 like pairs (74%) in the measured order, where the mark was 75% and chance gives 50%. Those cases rest on seven slabs, and no other ligand or sort of surface was tested. With two or more ligands on the atom, one search alone can miss a far lower form. "], "members": [{"member": "1", "note": "[surface] + Si(CH₃)₃(OCH₃) → [Ga with 1 OCH₃] + SiF(CH₃)₃. With 1 OCH₃, 1 of the surface's own F has gone to a new site, and that state's energy includes this, on which the methods can differ much. Its own record lists a doubt.", "r²SCAN+rVV10": -0.79, "HSE06-D3(BJ)": -0.9, "rev-vdW-DF2": -0.84, "RPBE": -0.76, "ωB97M-V": -0.78}, {"member": "2", "note": "[Ga with 1 OCH₃] + Si(CH₃)₃(OCH₃) → [Ga with 2 OCH₃] + SiF(CH₃)₃. With 1 OCH₃, 1 of the surface's own F has gone to a new site, and that state's energy includes this, on which the methods can differ much. With 2 OCH₃, 1 of the surface's own F has gone to a new site, and that state's energy includes this, on which the methods can differ much. Its own record lists a doubt.", "r²SCAN+rVV10": -0.7, "HSE06-D3(BJ)": -0.74, "rev-vdW-DF2": -0.71, "RPBE": -0.48, "ωB97M-V": -0.7}, {"member": "3", "note": "[Ga with 2 OCH₃] + Si(CH₃)₃(OCH₃) → [Ga with 3 OCH₃] + SiF(CH₃)₃. With 2 OCH₃, 1 of the surface's own F has gone to a new site, and that state's energy includes this, on which the methods can differ much. With 3 OCH₃, 1 of the surface's own F has gone to a new site, and that state's energy includes this, on which the methods can differ much. By a learned potential, the surface with 3 OCH₃ on its Ga atom and 3 F fewer is metastable by about 0.7 eV. Its own record lists a doubt.", "r²SCAN+rVV10": -0.55, "HSE06-D3(BJ)": -0.61, "rev-vdW-DF2": -0.61, "RPBE": -0.41, "ωB97M-V": -0.55}], "agreement": {"margin": 0.03, "all methods but RPBE": {"on_each_member's_sign": {"agree": 3, "disagree": 0}, "on_each_pair's_order": {"agree": 3, "disagree": 0}}, "all methods": {"on_each_member's_sign": {"agree": 3, "disagree": 0}, "on_each_pair's_order": {"agree": 3, "disagree": 0}}, "HSE06-D3(BJ) against r²SCAN+rVV10": {"on_each_member's_sign": {"agree": 3, "disagree": 0}, "on_each_pair's_order": {"agree": 3, "disagree": 0}, "mean_difference": -0.07, "mean_absolute_difference_as_percent_of_the_mean_size": 10.3, "mean_absolute_difference_in_changes_between_members_as_percent_of_their_mean_size": 29.2}, "rev-vdW-DF2 against r²SCAN+rVV10": {"on_each_member's_sign": {"agree": 3, "disagree": 0}, "on_each_pair's_order": {"agree": 3, "disagree": 0}, "mean_difference": -0.04, "mean_absolute_difference_as_percent_of_the_mean_size": 5.9, "mean_absolute_difference_in_changes_between_members_as_percent_of_their_mean_size": 20.8}, "ωB97M-V against r²SCAN+rVV10": {"on_each_member's_sign": {"agree": 3, "disagree": 0}, "on_each_pair's_order": {"agree": 3, "disagree": 0}, "mean_difference": 0.00333, "mean_absolute_difference_as_percent_of_the_mean_size": 0.5, "mean_absolute_difference_in_changes_between_members_as_percent_of_their_mean_size": 4.2}, "RPBE against r²SCAN+rVV10": {"on_each_member's_sign": {"agree": 3, "disagree": 0}, "on_each_pair's_order": {"agree": 3, "disagree": 0}, "mean_difference": 0.13, "mean_absolute_difference_as_percent_of_the_mean_size": 19.1, "mean_absolute_difference_in_changes_between_members_as_percent_of_their_mean_size": 79.2}}}]}